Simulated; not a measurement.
{"material": "Pt₃Sn(111) on ZnO(11−20) (wurtzite structure)", "family": "metal films on oxides and halides", "design": {"metal": "Pt3Sn(111)", "substrate": "ZnO(11-20)"}, "interface": "Pt₃Sn(111) on ZnO(11−20) (wurtzite structure)", "metal_structure": "L1₂", "model": "A clean film on a clean face, at 0 K. It is strained to a common cell with at least six of its atoms to a layer, and never to a smaller one or a multiple of that, even where the two lattices match, so it usually meets the face at many different sites. The work of adhesion is the work to part them, or twice the metal's surface energy if that is less. The contact angle follows from it by the Young–Dupré equation.", "method": "r²SCAN+rVV10 with PAW at 450 eV, in the DFT code. The learned potential PET-MAD searched for the face's reconstruction and the film's placing, and DFT relaxed the lowest that it found, with the ceramic's lower half held and the film's outer layers rigid. There is no dipole correction. Each material's crystal and surface energy, and an insulator's band edges, were calculated once beforehand, and aren't among this design's timed runs.", "check_against_measurements": {"summary": "The work of adhesion was compared with published wetting, mostly read at second hand (Harding 1970, Ogino 1973, Li 1992, Gladkikh 2015, and others). Nearly all is of liquid drops, whose works were divided by 0.78, the median ratio of the liquids' measured tensions to the calculated surface energies. On 46 pairs, changes were 0.73 J/m² off, against 0.84 for predicting none, but changes of substrate alone were no better than predicting none, and Fe, Co and Ni on silica came out about 1 J/m² too low. So the least change is supported only for a change of metal. A single contact angle, fitted to all pairs, does better, at 0.60. Pairs that reacted in the laboratory were left out, though some are allowed here, such as Ti on MgO. The angle was not scored, and the height and the barrier are unchecked. Three pairs that were found later, on Y₂O₃ and BaTiO₃, were missed by 0.4 to 0.6 J/m², and leave those figures nearly as they are. Only 16 of the listed crystals were compared, so the rest are unchecked, as are films of Sb, Bi and compounds.", "properties": {"work of adhesion": {"bar": "missed, with an error in a change of 0.73 J/m² where at most 0.45 was allowed, and 73% of signs right where 80% were needed", "least_change_taken_as_resolved": "0.8 J/m²"}}, "failed": {"a work of adhesion's change between two substrates": "an error in a change of 0.68 J/m², against a bar of 0.45 and 0.60 for predicting no change"}}, "warnings": ["A barrier below about 1 eV may be no barrier at all, since r²SCAN's Fermi level stops near its own conduction edge, which lies up to 0.8 eV below HSE06's.", "The film is perfectly ordered, and none of its elements is let gather at a face. Its contact angle is only formal."], "caution": "Some of these results are doubtful; see the notes after them.", "work_of_adhesion_J_per_m2": 1.62, "work_to_part_J_per_m2": 1.62, "work_to_part_before_sides_relax_J_per_m2": 2.36, "work_to_part_by_PET_MAD_J_per_m2": 1.07, "given_back_as_sides_relax_J_per_m2": {"film": 0.23, "ceramic": 0.52}, "contact_angle_degrees": 93, "metal_surface_energy_J_per_m2": 1.71, "ceramic_surface_energy_mean_of_both_faces_J_per_m2": 1.36, "first_layer_above_highest_ceramic_atom_angstrom": 2.19, "first_layer_to_nearest_ceramic_atom": {"Pt–Zn": {"least_angstrom": 2.48, "mean_angstrom": 2.66, "film_atoms": 6, "film_atoms_near_the_least": 4, "near_means_within_angstrom": 0.35}, "Pt–O": {"least_angstrom": 2.21, "mean_angstrom": 3.05, "film_atoms": 6, "film_atoms_near_the_least": 2, "near_means_within_angstrom": 0.35}, "Sn–Zn": {"least_angstrom": 2.86, "mean_angstrom": 3.0, "film_atoms": 2, "film_atoms_near_the_least": 2, "near_means_within_angstrom": 0.35}, "Sn–O": {"least_angstrom": 2.14, "mean_angstrom": 2.15, "film_atoms": 2, "film_atoms_near_the_least": 2, "near_means_within_angstrom": 0.35}}, "in_the_top_angstrom_of_a_cell_of_the_bare_face": "2 O and 2 Zn", "area_angstrom2": 58.0, "film_principal_strains": [0.058, -0.0148], "angle_as_laid_between_film_shortest_in_plane_bond_and_face_shortest_repeat_degrees": 28.3, "k_mesh": [5, 3, 1], "electron_barrier_with_HSE06_edges_eV": 0.4, "ceramic_HSE06_gap_on_its_mesh_eV": 2.56, "barrier_range_over_the_middle_atoms_eV": 0.17, "barrier_definition": "The bulk's HSE06 conduction edge, lined up on the electrostatic potential at the slab's middle atoms, less the slab's r²SCAN+rVV10 Fermi level. The range is the span of those atoms' line-ups. That span is between single sites of a thin, relaxed slab, and isn't the mean's error. In 173 test designs the innermost atoms alone moved the mean by at most about 0.25 eV.", "bulk_HSE06_and_r2SCAN_edges_seconds_on_16_CPUs": 14, "crystals": ["Pt₃Sn is indexed in Pm-3m, with a = 4.010 Å, as DFT relaxed it. It started from the Crystallography Open Database's entry 1523555, which PET-MAD relaxed first."], "structure_relaxed_by_PET_MAD": {"cell_angstrom": [[-5.586, 0.0, 0.0], [0.0, -10.391, 0.0], [0.0, 0.0, 28.249]], "elements": ["Zn", "Zn", "Zn", "Zn", "O", "O", "O", "O", "Zn", "Zn", "Zn", "Zn", "O", "O", "O", "O", "Zn", "Zn", "Zn", "Zn", "O", "O", "O", "O", "Zn", "Zn", "O", "O", "Zn", "Zn", "O", "O", "Zn", "Zn", "O", "O", "Zn", "Zn", "O", "O", "Zn", "Zn", "Zn", "Zn", "O", "O", "O", "O", "Pt", "Pt", "Pt", "Pt", "Pt", "Pt", "Sn", "Sn", "Pt", "Pt", "Pt", "Pt", "Pt", "Pt", "Sn", "Sn", "Pt", "Pt", "Pt", "Pt", "Pt", "Pt", "Sn", "Sn", "Pt", "Pt", "Pt", "Pt", "Pt", "Pt", "Sn", "Sn"], "positions_angstrom": [[-3.511, -0.114, 5.737], [-3.511, -5.309, 5.737], [-2.074, -2.711, 5.732], [-2.074, -7.906, 5.732], [-3.763, -1.941, 5.5], [-3.763, -7.137, 5.5], [-1.825, -4.538, 5.5], [-1.825, -9.733, 5.5], [-0.907, -10.369, 7.08], [-0.907, -5.173, 7.08], [-4.68, -2.575, 7.082], [-4.68, -7.77, 7.082], [-0.948, -1.95, 7.118], [-0.948, -7.146, 7.118], [-4.639, -4.547, 7.119], [-4.639, -9.743, 7.119], [-3.724, -0.002, 8.748], [-3.724, -5.197, 8.748], [-1.862, -2.6, 8.748], [-1.862, -7.795, 8.748], [-3.724, -1.973, 8.748], [-3.724, -7.169, 8.748], [-1.862, -4.571, 8.748], [-1.862, -9.767, 8.748], [-0.899, -0.011, 10.331], [-0.976, -5.202, 10.37], [-0.934, -1.983, 10.383], [-0.944, -7.18, 10.389], [-4.656, -2.607, 10.348], [-4.659, -7.783, 10.356], [-4.699, -4.579, 10.349], [-4.624, -9.762, 10.373], [-3.626, -10.406, 11.924], [-3.839, -5.185, 11.996], [-3.697, -1.978, 11.964], [-3.718, -7.155, 11.98], [-1.83, -2.599, 12.033], [-1.869, -7.81, 12.007], [-1.977, -4.569, 11.959], [-1.767, -9.779, 12.0], [-0.771, 0.041, 13.564], [-1.248, -5.246, 13.608], [-4.568, -2.588, 13.591], [-4.612, -7.681, 13.622], [-0.852, -1.921, 13.58], [-0.933, -7.205, 13.621], [-4.907, -4.587, 13.529], [-4.457, -9.691, 13.55], [-3.643, -2.222, 15.921], [-1.022, -7.458, 15.809], [-2.168, -4.864, 15.948], [-0.829, -10.142, 16.071], [-0.934, -2.452, 15.712], [-3.797, -7.286, 15.996], [0.714, -4.757, 15.678], [-3.526, -9.979, 15.473], [-1.074, -3.586, 18.152], [-4.07, -9.134, 18.056], [0.201, -6.26, 18.13], [-2.448, -1.06, 18.194], [-3.883, -3.806, 18.17], [-1.268, -8.704, 18.235], [-2.548, -6.304, 18.208], [0.335, -1.245, 18.032], [-3.994, -5.317, 20.434], [-1.201, -10.512, 20.434], [0.195, -2.719, 20.434], [-2.598, -7.915, 20.434], [-1.201, -5.317, 20.434], [-3.994, -10.512, 20.434], [-2.598, -2.719, 20.434], [0.195, -7.915, 20.434], [-3.994, -1.853, 22.749], [-1.201, -7.049, 22.749], [-2.598, -4.451, 22.749], [0.195, -9.647, 22.749], [-1.201, -1.853, 22.749], [-3.994, -7.049, 22.749], [0.195, -4.451, 22.749], [-2.598, -9.647, 22.749]]}, "structure_relaxed_by_DFT": {"cell_angstrom": [[-5.586, 0.0, 0.0], [0.0, -10.391, 0.0], [0.0, 0.0, 28.249]], "elements": ["Zn", "Zn", "Zn", "Zn", "O", "O", "O", "O", "Zn", "Zn", "Zn", "Zn", "O", "O", "O", "O", "Zn", "Zn", "Zn", "Zn", "O", "O", "O", "O", "Zn", "Zn", "O", "O", "Zn", "Zn", "O", "O", "Zn", "Zn", "O", "O", "Zn", "Zn", "O", "O", "Zn", "Zn", "Zn", "Zn", "O", "O", "O", "O", "Pt", "Pt", "Pt", "Pt", "Pt", "Pt", "Sn", "Sn", "Pt", "Pt", "Pt", "Pt", "Pt", "Pt", "Sn", "Sn", "Pt", "Pt", "Pt", "Pt", "Pt", "Pt", "Sn", "Sn", "Pt", "Pt", "Pt", "Pt", "Pt", "Pt", "Sn", "Sn"], "positions_angstrom": [[-3.511, -0.114, 5.737], [-3.511, -5.309, 5.737], [-2.074, -2.711, 5.732], [-2.074, -7.906, 5.732], [-3.763, -1.941, 5.5], [-3.763, -7.137, 5.5], [-1.825, -4.538, 5.5], [-1.825, -9.733, 5.5], [-0.907, -10.369, 7.08], [-0.907, -5.173, 7.08], [-4.68, -2.575, 7.082], [-4.68, -7.77, 7.082], [-0.948, -1.95, 7.118], [-0.948, -7.146, 7.118], [-4.639, -4.547, 7.119], [-4.639, -9.743, 7.119], [-3.724, -0.002, 8.748], [-3.724, -5.197, 8.748], [-1.862, -2.6, 8.748], [-1.862, -7.795, 8.748], [-3.724, -1.973, 8.748], [-3.724, -7.169, 8.748], [-1.862, -4.571, 8.748], [-1.862, -9.767, 8.748], [-0.892, -0.015, 10.333], [-0.986, -5.208, 10.376], [-0.938, -1.982, 10.368], [-0.947, -7.182, 10.377], [-4.665, -2.62, 10.342], [-4.664, -7.783, 10.356], [-4.713, -4.585, 10.332], [-4.623, -9.758, 10.356], [-3.613, -10.413, 11.906], [-3.868, -5.181, 12.003], [-3.709, -1.979, 11.937], [-3.721, -7.146, 11.962], [-1.845, -2.606, 12.02], [-1.88, -7.813, 12.002], [-2.009, -4.565, 11.931], [-1.758, -9.774, 11.986], [-0.758, 0.046, 13.555], [-1.301, -5.243, 13.588], [-4.592, -2.548, 13.57], [-4.624, -7.683, 13.594], [-0.87, -1.908, 13.538], [-0.92, -7.18, 13.57], [-4.968, -4.555, 13.484], [-4.441, -9.676, 13.506], [-3.713, -2.218, 15.896], [-1.025, -7.444, 15.77], [-2.222, -4.84, 15.909], [-0.793, -10.096, 16.022], [-1.012, -2.412, 15.686], [-3.806, -7.271, 15.967], [0.658, -4.752, 15.613], [-3.519, -9.992, 15.426], [-1.122, -3.586, 18.116], [-4.062, -9.145, 17.99], [0.216, -6.256, 18.08], [-2.438, -1.047, 18.114], [-3.928, -3.814, 18.106], [-1.26, -8.703, 18.183], [-2.532, -6.285, 18.169], [0.329, -1.238, 17.993], [-3.975, -5.325, 20.366], [-1.182, -10.52, 20.366], [0.215, -2.727, 20.366], [-2.578, -7.922, 20.366], [-1.182, -5.325, 20.366], [-3.975, -10.52, 20.366], [-2.578, -2.727, 20.366], [0.215, -7.922, 20.366], [-3.975, -1.861, 22.681], [-1.182, -7.056, 22.681], [-2.578, -4.459, 22.681], [0.215, -9.654, 22.681], [-1.182, -1.861, 22.681], [-3.975, -7.056, 22.681], [0.215, -4.459, 22.681], [-2.578, -9.654, 22.681]]}, "notes_on_the_results": {"warnings": ["The first layer's atoms have moved sideways against one another by 0.6 Å in rms, so that layer has turned or rearranged under the rest of the film, and the results are for that structure. In PET-MAD this placing takes 1.07 J/m² to part, against a median of 1.05 for all 16."]}, "run_times": ["search of a film's placings with PET-MAD (80 atoms): 77 s on 16 vCPUs (AMD EPYC).", "r²SCAN+rVV10 relaxation of a slab, 5 runs (32 to 80 atoms): 54 to 479 s each on 16 vCPUs (AMD EPYC, Intel Xeon).", "r²SCAN+rVV10 levels of a slab (80 atoms): 181 s on 16 vCPUs (Intel Xeon)."]}